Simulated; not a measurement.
{"formula": "LaPdCrO6", "space_group": "P-31c", "property": "orbital make-up of the electronic states", "method": {"name": "r²SCAN, with Löwdin's projections of the states", "program": "our DFT code", "known_error": "In our tests on 61 crystals, our DFT code and VASP agreed within 0.05 eV on a centre and 1 point on a share nine times in ten, but another choice of orbitals often changes a share by 10 to 60% of itself, and typically moves a centre by 0.1 eV, or by 0.3 for an early metal's d and 0.7 for a metal's p."}, "notes": ["Our DFT code projects the states on free atoms' orbitals, made orthogonal by Löwdin's method, and our own script averages over energy, so counts and shares are approximate.", "A shell's centre is the mean energy of the middle 80% of its filled states, over all its element's atoms, and its marks are the means around their 10% and 90% points. Its count includes its share of the bonds, so a formally empty shell has one too.", "What a shell has below the lowest energy that is counted, as in the 2s bands of N, O and F, is left out, so its count can be short.", "Energies are from the valence-band top, and states are counted down to −12 eV. A shell may have gaps between its marks, so its centre is a mean and needn't be a level. Weight in a distant band can pull a mark far out, and the centre too.", "The shares of the highest filled and the lowest empty state are means over any states that are degenerate with them. Those within 0.3 eV can differ, since a flatter band nearby can outweigh that state.", "The rest of the states lies in shells that aren't named, such as most elements' outer s, or in no orbital, as between the atoms. Most metals' empty p shells aren't projected on, so their neighbours' counts and shares take in part of that weight.", "The d shell of La is wide enough to take in part of the neighbours' states, so its weight in the filled states can be too high.", "The f shell of La is empty in the free atom, so its count is mixed in from other states, and its weight in the filled states depends much on the projection.", "The remaining notes are on the crystal's structure and ground state.", "r²SCAN can choose the wrong magnetic order, or give one to a crystal that really has none."], "caution": "The crystal's structure or ground state is in some doubt; see the notes after the results.", "structure": {"cell": {"a": 5.095, "c": 10.239}, "sites": [["La", "2b", 0, 0, 0], ["Pd", "2c", "1/3", "2/3", 0.25], ["Cr", "2d", "2/3", "1/3", 0.25], ["O", "12i", 0.0166, 0.3865, 0.6462]], "relaxed_in": "r²SCAN", "starting_structure": "a calculated one from the Open Quantum Materials Database"}, "values": {"filled_shells": {"La 5d": {"electrons_per_atom": 1.0, "centre_eV": -3.67, "lower_mark_eV": -6.0, "upper_mark_eV": -1.3}, "La 4f": {"electrons_per_atom": 0.2, "centre_eV": -2.5, "lower_mark_eV": -5.1, "upper_mark_eV": -0.7}, "Pd 4d": {"electrons_per_atom": 7.8, "centre_eV": -4.21, "lower_mark_eV": -6.2, "upper_mark_eV": -0.9}, "Cr 3d": {"electrons_per_atom": 3.9, "centre_eV": -3.78, "lower_mark_eV": -6.0, "upper_mark_eV": -0.5}, "O 2p": {"electrons_per_atom": 4.8, "centre_eV": -3.24, "lower_mark_eV": -5.9, "upper_mark_eV": -1.1}}, "shares_within_0.3_eV_of_the_valence_band_top_percent": {"O 2p": 45, "Cr 3d": 43, "Pd 4d": 5, "La 5d": 2, "La 4f": 1, "the rest": 4}, "shares_within_0.3_eV_of_the_conduction_band_bottom_percent": {"Cr 3d": 55, "O 2p": 35, "Pd 4d": 3, "La 5d": 2, "La 4f": 1, "the rest": 4}, "shares_of_the_highest_filled_state_percent": {"O 2p": 50, "Cr 3d": 38, "Pd 4d": 8, "La 5d": 2, "the rest": 3}, "shares_of_the_lowest_empty_state_percent": {"Cr 3d": 62, "O 2p": 29, "La 5d": 5, "Pd 4d": 1, "the rest": 3}, "other_spins_edge_below_the_valence_band_top_eV": 0.46, "other_spins_edge_above_the_conduction_band_bottom_eV": 1.04, "top_and_bottom_have_opposite_spins": false}, "ground_state": {"method": "r²SCAN", "program": "our DFT code", "energy_above_hull_meV_per_atom": 135, "magnetic_order": "ferromagnetic", "kind_of_order_is_decided_in_this_method": false}, "notes_on_the_results": {"notes": ["The remaining notes are on the crystal's structure and ground state.", "The magnetic order is undecided, since the lowest states are too close to rank with confidence.", "The gap depends on the order: in r²SCAN and on the same k-points, another state, with opposed spins and no net moment, has a gap that is 0.12 eV wider.", "Without a U, the gap in r²SCAN of a compound with moments on an open d shell can be several times too narrow."]}, "run_times": {"this_property": ["Our DFT code, r²SCAN single point with density of states (18 atoms, 147 k-points, 1,014-point k-mesh for the density of states, spin-polarised): 39 s on 16 vCPUs (AMD EPYC)."]}}